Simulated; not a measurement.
{"formula": "Co2PdPt2", "space_group": "C2/m", "property": "relaxed structure and formation energy", "method": {"name": "r²SCAN", "program": "dft", "known_error": "On magnetic metals in our tests, it missed measured formation enthalpies by 0.08 eV per atom and volumes by 2% on average. Its competing phases and elements may have used any of our builds. Put on one zero, their energies agreed within 0.13 meV per atom in nine of ten, but about one magnetic run in fifty ended in another state."}, "notes": ["A learned potential took the relaxation's first steps, and DFT finished it. No distortion of lower symmetry was looked for, except any that an order of spins or orbitals brings, so the crystal may be unstable against one.", "The values with spin–orbit coupling rest on a further run, with no atom moved and the spins started along c. All the others leave it out.", "The hull is built from a list of measured and predicted phases of these elements, in the same method. Most of those were relaxed by a learned potential and then loosely by DFT, which in a few left the potential's cell as it was.", "In our tests the cohesive energies of 22 transition metals missed by 0.4 eV per atom on average, and a compound carries its elements' errors in proportion.", "The states at the Fermi level are averaged over about 0.1 eV.", "The formation energy is relative to ferromagnetic fcc Co (lower in r²SCAN than its usual form), fcc Pd (ferromagnetic in r²SCAN, unlike the real metal; the moments lower that metal by about 10 meV per Pd atom) and fcc Pt.", "Our list of phases has no other structure of this formula, so none was compared.", "r²SCAN puts the magnetic metals Cr, Fe and Co too low in energy beside many of their compounds, so one that has been made can seem unstable, most of all where that element is among its competing phases. In our tests, the formation energies of CoSb, Co₂P, Zr₂Co, HfCo₂, FeGe, FeSi and Cr₃Si lay about 0.1 to 0.2 eV per atom above measured ones, but those of Pt's alloys with Cr or Fe (CrPt₃, FePt, FePt₃ and Fe₃Pt) lay about as far below.", "r²SCAN can give a metal moments that are too large, or that the real one lacks, and can choose the wrong order."], "values": {"formation_energy_eV_per_atom": -0.072, "energy_above_hull_meV_per_atom": 51, "cohesive_energy_eV_per_atom": 5.05, "band_gap_eV": 0.0, "states_at_fermi_level_per_eV_per_atom": 0.74, "unenhanced_sommerfeld_coefficient_mJ_per_K2_per_mol_of_atoms": 1.74, "density_g_per_cm3": 14.8, "volume_Å3_per_atom": 13.79, "magnetic_order": "ferromagnetic", "kind_of_order_is_decided_in_this_method": true, "net_moment_μB_per_formula_unit": 5.23, "formation_energy_with_spin_orbit_eV_per_atom": -0.064, "band_gap_with_spin_orbit_eV": 0.0, "states_at_fermi_level_with_spin_orbit_per_eV_per_atom": 0.76, "dimensions_of_bonding": 3, "is_polar": false, "nearest_neighbours_Å": {"Co–Co": 2.58, "Co–Pt": 2.61, "Pd–Pt": 2.68}, "neighbours": {"Co": "3 Co (1 at 2.58 and 2 at 2.76 Å), 6 Pt at 2.61 to 2.69 Å and 3 Pd (1 at 2.71 and 2 at 2.72 Å) [cuboctahedron]", "Pd": "6 Pt (4 at 2.68 and 2 at 2.72 Å) and 6 Co (2 at 2.71 and 4 at 2.72 Å) [cuboctahedron]", "Pt": "6 Co at 2.61 to 2.69 Å, 3 Pt (1 at 2.64 and 2 at 2.81 Å) and 3 Pd (2 at 2.68 and 1 at 2.72 Å) [cuboctahedron]"}, "shortest_distances_of_other_pairs_Å": {"Pd–Pd": 3.88}, "lowest_mixture_of_other_formulas": [{"formula": "CoPdPt2", "space_group": "P4/mmm", "share_of_atoms": 0.644, "formation_energy_eV_per_atom": -0.133, "structure_is_by_analogy": true}, {"formula": "Co3Pt", "space_group": "P6_3/mmc", "share_of_atoms": 0.312, "formation_energy_eV_per_atom": -0.117, "structure_is_from": "the Materials Project"}, {"formula": "CoPd8", "space_group": "I4/mmm", "share_of_atoms": 0.044, "formation_energy_eV_per_atom": -0.021, "structure_is_from": "OQMD"}], "energy_above_that_mixture_meV_per_atom": 51}, "structure": {"cell": {"a": 8.491, "b": 3.885, "c": 5.957, "beta": 135.42}, "sites": [["Co", "4i", 0.4064, 0, 0.21], ["Pd", "2a", 0, 0, 0], ["Pt", "4i", 0.2019, 0, 0.6143]], "relaxed_in": "r²SCAN", "before_relaxation": {"source": "a calculated one from the Alexandria database", "space_group": "C2/m", "cell": {"a": 8.508, "b": 3.837, "c": 5.976, "beta": 134.38}, "sites": [["Co", "4i", 0.4028, 0, 0.2069], ["Pd", "2a", 0, 0, 0], ["Pt", "4i", 0.2009, 0, 0.614]]}}, "run_times": {"relaxation_and_ground_state": ["The learned potential PET-OMat, first guess at the structure, which DFT may not use (5 atoms): 7 s on 4 vCPUs (AMD EPYC).", "r²SCAN single point, 7 runs (5 atoms): from 9 s (640 k-points, light settings) to 55 s (640 k-points, spin-polarised, light settings) on 4 vCPUs (Intel Xeon), summing to 3.3 min.", "r²SCAN single point, 13 runs (spin-polarised): from 12 s (10 atoms, 320 k-points, light settings) to 79 s (20 atoms, 168 k-points, light settings) on 16 vCPUs, summing to 7.0 min.", "r²SCAN relaxation, 3 runs (spin-polarised): from 14 s (10 atoms, 300 k-points, 6 steps) to 78 s (10 atoms, 300 k-points, 8 steps) on 16 vCPUs (Intel Xeon), summing to 1.9 min.", "r²SCAN single point with band energies, 2 runs (5 atoms, 1,296 k-points, spin-polarised): 23 s (bands at 404 k-points) and 31 s (bands at 403 k-points) on 16 vCPUs (Intel Xeon).", "r²SCAN single point with density of states (5 atoms, 300 k-points, 2,400-point k-mesh for the density of states, spin-polarised): 14 s on 16 vCPUs (Intel Xeon).", "r²SCAN+SOC single point with density of states (5 atoms, 300 k-points, 2,400-point k-mesh for the density of states): 56 s on 16 vCPUs (Intel Xeon).", "Together these used 3.2 vCPU-hours."]}}